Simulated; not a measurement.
{"formula": "CrOCl", "space_group": "Pmmn", "property": "Bader charges", "method": {"name": "r²SCAN+U+rVV10 (U = 1 eV on Cr), with Bader's analysis of the density", "program": "our DFT code", "known_error": "In our tests on over 100 crystals, our DFT code's and VASP's mean charges of an element differed by 0.01 e in the median, and by about 0.3 e at most, in perchlorates, where our DFT code's match a calculation with all the electrons."}, "notes": ["A Bader charge is not an oxidation state: in a salt it's usually smaller, and in an alloy it also counts how the atoms share the space.", "Our own script averages the atoms' charges, and gives any maximum of the density on a bond between two like atoms of a non-metal or metalloid to those atoms.", "The remaining notes are on the crystal's structure and ground state.", "In our tests on oxides, the gap in r²SCAN with a U missed measured ones by 0.5 eV on average, and was about as often too wide as too narrow.", "r²SCAN+U+rVV10 can choose the wrong magnetic order, or give one to a crystal that really has none."], "caution": "The crystal's structure or ground state is in some doubt; see the notes after the results.", "structure": {"origin_choice": 2, "cell": {"a": 3.19, "b": 3.858, "c": 7.706}, "sites": [["Cr", "2a", 0.25, 0.25, 0.1091], ["O", "2b", 0.25, 0.75, 0.0538], ["Cl", "2b", 0.25, 0.75, 0.6713]], "relaxed_in": "r²SCAN+U+rVV10 (U = 1 eV on Cr)", "starting_structure": "a calculated one from the Materials Project"}, "values": {"mean_charges_e": {"Cr": 1.8, "O": -1.23, "Cl": -0.57}, "mean_basin_volumes_Å3": {"Cr": 8.2, "O": 11.8, "Cl": 27.4}}, "ground_state": {"method": "r²SCAN+U+rVV10", "program": "our DFT code", "energy_above_hull_meV_per_atom": 24, "magnetic_order": "ferromagnetic", "kind_of_order_is_decided_in_this_method": false}, "notes_on_the_results": {"notes": ["The remaining notes are on the crystal's structure and ground state.", "The magnetic order is undecided, since the lowest states are too close to rank with confidence.", "The gap depends on the order: in r²SCAN+U+rVV10 and on the same k-points, another state, with opposed spins and no net moment, has a gap that is 0.10 eV wider."]}, "run_times": {"this_property": ["Our DFT code, r²SCAN+U+rVV10 single point with Bader charges (6 atoms, 448 k-points, spin-polarised): 31 s on 4 vCPUs (AMD EPYC)."]}}